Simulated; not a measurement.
{"formula": "Hf2Ru3Sn", "space_group": "P4/mmm", "property": "Mössbauer parameters", "of": {"nucleus": "99Ru"}, "method": {"name": "r²SCAN", "program": "dft", "known_error": "In our tests its isomer shifts missed 11 measured ones by 0.06 mm/s on average, of a range of 1.9."}, "notes": ["The parameters are for atoms at rest. Velocities are for the γ ray of 89.4 keV. The coupling is eQVzz, for the excited level's tabulated quadrupole moment Q of +231 mb (Stone, IAEA, INDC(NDS)-0833, 2021). A site's number counts its element's sites in the structure's order.", "The isomer shift is against Ru metal, from the density at the nucleus by a straight line that is fitted to the measured shifts of 11 sites. Four of those are complex ions, which we calculated in salts of our own choice. We haven't compared this nucleus's calculated couplings with measured ones.", "Spin–orbit coupling is left out, which can move the gradients at and beside Hf and Sn. In our tests it moved some heavy elements' by next to nothing, and Bi's in Bi₂Se₃ by over half."], "structure": {"cell": {"a": 3.242, "c": 9.534}, "sites": [["Hf", "2g", 0, 0, 0.1696], ["Ru", "1c", 0.5, 0.5, 0], ["Ru", "2h", 0.5, 0.5, 0.3341], ["Sn", "1b", 0, 0, 0.5]], "relaxed_in": "r²SCAN", "starting_structure": "a calculated one from the Alexandria database"}, "values": {"sites": {"Ru1": {"isomer_shift_mm_per_s": -0.11, "quadrupole_coupling_mm_per_s": 0.03, "Vzz_1e21_V_per_m2": 0.33, "asymmetry": 0, "Vzz_axis": "along c"}, "Ru2": {"isomer_shift_mm_per_s": -0.47, "quadrupole_coupling_mm_per_s": -0.45, "Vzz_1e21_V_per_m2": -5.81, "asymmetry": 0, "Vzz_axis": "along c"}}, "mean_isomer_shift_mm_per_s": -0.35}, "ground_state": {"method": "r²SCAN", "program": "dft", "energy_above_hull_meV_per_atom": 92, "magnetic_order": "none"}, "notes_on_the_results": {"notes": ["By Löwdin's projections, Ru1's d orbitals hold 7.39 electrons, and dxy + dx²−y² − (dxz + dyz)/2 − dz² is +0.03, with z along the axis of Vzz; Ru2's d orbitals hold 7.56 electrons, and dxy + dx²−y² − (dxz + dyz)/2 − dz² is −0.06, with z along the axis of Vzz. These counts move charge from anions to cations, so they compare only between sites with like neighbours, and to about 0.03 electron. A positive imbalance makes Vzz more positive, but uneven p orbitals, which aren't counted, often outweigh it."]}, "run_times": {"this_property": ["r²SCAN single point with electric field gradients (6 atoms, 3,888 k-points): 22 s on 16 vCPUs (Intel Xeon).", "r²SCAN single point with electric field gradients (6 atoms, 1,960 k-points): 18 s on 4 vCPUs (AMD EPYC).", "r²SCAN single point (6 atoms, 864 k-points): 15 s on 4 vCPUs (AMD EPYC).", "Together these used 8.1 vCPU-minutes."]}}